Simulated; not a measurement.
{"formula": "SrAg2Ga2", "space_group": "I4/mmm", "property": "Bader charges", "method": {"name": "r²SCAN, with Bader's analysis of the density", "program": "our DFT code", "known_error": "In our tests on over 100 crystals, our DFT code's and VASP's mean charges of an element differed by 0.01 e in the median, and by about 0.3 e at most, in perchlorates, where our DFT code's match a calculation with all the electrons."}, "notes": ["A Bader charge is not an oxidation state: in a salt it's usually smaller, and in an alloy it also counts how the atoms share the space.", "Our own script averages the atoms' charges, and gives any maximum of the density on a bond between two like atoms of a non-metal or metalloid to those atoms.", "Electrons between the atoms, as in an electride, count as an atom's unless the density has a maximum there."], "caution": "The crystal's structure or ground state is in some doubt; see the notes after the results.", "values": {"mean_charges_e": {"Sr": 1.42, "Ag": -0.53, "Ga": -0.18}, "mean_basin_volumes_Å3": {"Sr": 19.6, "Ag": 23.7, "Ga": 21.2}}, "structure": {"cell": {"a": 4.664, "c": 10.058}, "sites": [["Sr", "2a", 0, 0, 0], ["Ag", "4d", 0, 0.5, 0.25], ["Ga", "4e", 0, 0, 0.3753]], "relaxed_in": "r²SCAN", "starting_structure": "a calculated one from the Alexandria database"}, "ground_state": {"method": "r²SCAN", "program": "our DFT code", "energy_above_hull_meV_per_atom": 23, "magnetic_order": "none"}, "notes_on_the_results": {"notes": ["The remaining notes are on the crystal's structure and ground state.", "Learned potentials relaxed some other structures of this formula and put them higher, and DFT didn't calculate them, so one may still be lower."]}, "run_times": {"this_property": ["Our DFT code, r²SCAN single point with Bader charges (5 atoms, 864 k-points): 13 s on 4 vCPUs (AMD EPYC)."]}}